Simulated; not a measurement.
{"formula": "Ba2TiNbO6", "space_group": "Fm-3m", "property": "plasma frequency and Fermi velocity", "method": {"name": "r²SCAN+U (U = 1.4 eV on Ti)", "program": "The DFT code and BoltzTraP2 26.3.1", "known_error": "In our tests on 28 metals, its plasma frequencies missed the measured ones by 13% in the median and were mostly too high, most of all in the magnets Fe and FeSn, at 1.7 and 2.6 times the measured."}, "notes": ["BoltzTraP2 interpolated the bands from 72 irreducible k-points. The sums over the Fermi surface are at 300 K, without spin–orbit coupling. The plasma frequency is Drude's, unscreened. All electrons are taken to have one mean free path λ, which isn't calculated. Correlations that make electrons heavier are left out.", "These figures depend on the U, and this method can leave a real Mott insulator metallic.", "These are the figures of the magnetic order that is given, and can change much with that order.", "The remaining notes are on the crystal's structure and ground state.", "r²SCAN+U can choose the wrong magnetic order, or give one to a crystal that really has none."], "caution": "The crystal's structure or ground state is in some doubt; see the notes after the results.", "values": {"plasma_frequency_eV": 3.32, "rms_fermi_velocity_1e5_m_per_s": 4.87, "resistivity_times_mean_free_path_1e-16_ohm_m2": 22.1, "spin_polarisation_of_current_percent": 44}, "structure": {"cell": {"a": 8.102}, "sites": [["Ba", "8c", 0.25, 0.25, 0.25], ["Ti", "4a", 0, 0, 0], ["Nb", "4b", 0.5, 0.5, 0.5], ["O", "24e", 0.2493, 0, 0]], "relaxed_in": "r²SCAN+U (U = 1.4 eV on Ti)", "starting_structure": "a calculated one from the Alexandria database"}, "ground_state": {"method": "r²SCAN+U", "program": "dft", "energy_above_hull_meV_per_atom": 0, "magnetic_order": "ferromagnetic"}, "notes_on_the_results": {"notes": ["The mean plasma frequency is 2.81 eV for the majority spin and 1.76 eV for the minority spin, which add in squares. In these sums the two spins have 0.13 and 0.10 states per eV and atom, with root-mean-square velocities of 5.51 and 3.90 × 10⁵ m/s. With one relaxation time, the current's spin polarisation is 44%, in favour of the majority spin.", "The remaining notes are on the crystal's structure and ground state.", "Relaxing the crystal in its magnetic order failed or led to another order, so its structure is not its own minimum.", "The crystal comes out as a metal with its U, which suits insulators: a U favours moments, and an order of charges or orbitals that would open a gap can be missed."]}, "run_times": {"this_property": ["r²SCAN+U single point with band energies (10 atoms, 9×9×9 k-mesh, bands at 29 k-points, spin-polarised): 16 s on 4 vCPUs (AMD EPYC).", "r²SCAN+U single point with band energies, 2 runs (10 atoms, 9×9×9 k-mesh, spin-polarised): 7 s (bands at 72 k-points) and 14 s (bands at 320 k-points) on 16 vCPUs (AMD EPYC).", "BoltzTraP2, band interpolation and Boltzmann transport, 2 runs (10 atoms, 6 bands): 5 s (29 irreducible k-points) and 5 s (72 irreducible k-points) on 4 vCPUs (AMD EPYC).", "Together these used 7.3 vCPU-minutes."]}}